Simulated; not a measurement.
{"formula": "CaCuSF", "space_group": "P4/nmm", "property": "dielectric response", "method": {"name": "r²SCAN perturbation theory, at 0 K", "program": "dft", "known_error": "In our tests against measurements, in r²SCAN, electronic permittivities over 5, in transition metals' compounds, were typically 16% too high (12 crystals), and static ones under 20 in those compounds were 13% off (10, mostly measured at room temperature)."}, "notes": ["Our six compounds of Cu had electronic permittivities 15 to 38% too high.", "The indices and the reflectance, at normal incidence, hold well below the gap and above the vibrations, and the polarisability is by Clausius and Mossotti's relation. A single permittivity is a mean over directions, and the single index and the reflectance follow from the mean electronic permittivity. The principal indices are listed lowest first, and the birefringence is their spread.", "Tensors have x along a and y in the plane of a and b, and a Born tensor is that of the atom at its site's listed position, with a row for each direction of the field.", "The listed frequencies are harmonic, at Γ and transverse, with each degenerate set given once. Stability away from Γ wasn't calculated.", "The remaining notes are on the crystal's structure and ground state.", "r²SCAN puts Cu's and Ag's filled d levels too high, so such a compound's gap is typically 0.6 to 1.1 eV too narrow, and can close."], "caution": "Some of these results are doubtful; see the notes after them.", "structure": {"origin_choice": 2, "cell": {"a": 3.784, "c": 8.382}, "sites": [["Ca", "2c", 0.25, 0.25, 0.3402], ["Cu", "2a", 0.75, 0.25, 0], ["S", "2c", 0.25, 0.25, 0.8247], ["F", "2b", 0.75, 0.25, 0.5]], "relaxed_in": "r²SCAN", "starting_structure": "a calculated one, made by putting other elements into a structure from the Materials Project or the Crystallography Open Database and relaxing it with the learned potential PET-OMat"}, "values": {"static_permittivity": 13.9, "electronic_permittivity": 5.13, "ionic_permittivity": 8.81, "refractive_index": 2.27, "principal_refractive_indices": [2.042, 2.369, 2.369], "birefringence": 0.326, "reflectance_below_the_gap": 0.15, "electronic_polarisability_Å3_per_formula_unit": 8.3, "static_permittivity_tensor": [[14.8, 0, 0], [0, 14.8, 0], [0, 0, 12.2]], "electronic_permittivity_tensor": [[5.61, 0, 0], [0, 5.61, 0], [0, 0, 4.17]], "born_charges_e": [{"site": "Ca", "mean": 2.81, "tensor": [[2.62, 0, 0], [0, 2.62, 0], [0, 0, 3.18]]}, {"site": "Cu", "mean": 0.7, "tensor": [[0.89, 0, 0], [0, 0.89, 0], [0, 0, 0.34]]}, {"site": "S", "mean": -1.9, "tensor": [[-2.21, 0, 0], [0, -2.21, 0], [0, 0, -1.3]]}, {"site": "F", "mean": -1.61, "tensor": [[-1.3, 0, 0], [0, -1.3, 0], [0, 0, -2.22]]}], "infrared_active_frequencies_cm-1": [72, 131, 158, 197, 268, 349], "permittivity_that_each_adds": [0.06, 0.1, 4.35, 1.94, 1.74, 0.64], "other_optical_frequencies_cm-1": [90, 103, 163, 231, 248, 255, 312, 362], "highest_polar_longitudinal_frequency_cm-1": 453}, "ground_state": {"method": "r²SCAN", "program": "dft", "energy_above_hull_meV_per_atom": 3, "magnetic_order": "none"}, "notes_on_the_results": {"notes": ["The k-mesh may be coarse for the vibrations. It wasn't refined further, since a small error in their forces would change the static permittivity by under 4%.", "Of the 8.81 that the ions add to the mean permittivity, 4.35 comes from the vibration at 158 cm⁻¹ (kinetic energy 78% S and 12% Ca), 1.94 from that at 197 cm⁻¹ (66% S and 22% Ca) and 1.74 from that at 268 cm⁻¹ (67% F and 33% Ca). The polar vibrations' mean frequency, weighted by what each adds and taken over inverse squares, is 184 cm⁻¹.", "The lowest optical vibration's kinetic energy is 54% Cu, 29% Ca and 15% F, and the highest one's 95% F.", "The structure's symmetry forbids piezoelectricity."]}, "run_times": {"this_property": ["r²SCAN DFPT Γ-point phonons, permittivity and Born charges with their ground state (8 atoms, 128 k-points, further k-points of its own for the field's response): 27 s on 16 vCPUs (AMD EPYC)."]}}